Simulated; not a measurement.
{"material": "HfO2 with Sc on 12.5% of the cation sites and compensating vacancies on 3.12% of the O sites, stress-free", "series": ["Fluorite oxides with 4 Sc on cation sites and 2 anion vacancies, in a cell of 32 formula units, stress-free: the host changes", "HfO2 with 4 X on cation sites and 2 anion vacancies, in a cell of 32 formula units, stress-free: the element X changes", "HfO2 with 2n Sc on cation sites and n anion vacancies, in a cell of 32 formula units, stress-free: the number n changes"], "method": "Plane-wave PAW DFT in our DFT code, with static nuclei, in a neutral periodic cell of 32 formula units, Hf28Sc4O62. Structures were searched with the learned potential PET-MAD, which also proposed the steps, and relaxed on r²SCAN+rVV10's forces at the k-point (¼, ¼, ¼). Values in r²SCAN, PBEsol and LDA are each relaxed again in that functional, on its own lattice, and HSE06's are single points on the r²SCAN+rVV10 structures. Energies, gaps and charges are taken on four k-points that include Γ, after a search for lower electronic states, which also tries spin in the main method, and in the others if the gap is narrow. A gap is between the last filled and the first empty level there, a defect's included. The smooth cutoff is centred at 570 eV, or 510 eV in HSE06. The cell's edges are free and its angles held, but for the monoclinic phase's own. The polar phase's long axis is a, its polar and spacer layers alternate along b, and its polar axis is c. Space groups are those of the pure oxides. Each phase was tested for a plateau by relaxing its atoms further, towards 0.001 eV/Å, and then its cell if they moved, and any fall of over 0.5 meV per formula unit was kept. The cations are in one fixed quasi-random arrangement. Coordinations are Hoppe's effective ones, with their weighted bond lengths. PET-MAD tried each compensating vacancy or guest anion on each site in turn, separately in each stress-free phase. With several such vacancies that reaches only a few of their arrangements, so a phase's lowest one may lie several to tens of meV per formula unit under the one that is given. The search for the tetragonal phase leans against forms in which Hf and Zr lose their eighth bond, and of two searches for a sevenfold phase, one that keeps it whole is preferred to one that half collapses. Two cells' levels are lined up by the mean electrostatic potential at their O atoms. There is no vibrational, surface or interface energy.", "known_errors": ["The checks against measurements give mean differences, for r²SCAN+rVV10 unless another method is named. Our marks were set beforehand. A value's is in brackets, and changes between compositions or stresses have to be within 50% of their size, with 80% going the right way.", "The polar phase's lattice constants, against measured ones of HfO2 with Ce, Y or Zr and of ZrO2: 0.6% off on 16 values (mark 1%). This met our marks.", "The HSE06 gap, against a film of Hf0.5Zr0.5O2: 6% too high on 1 value (mark 10%). This met our marks.", "The tetragonal phase's energy over the monoclinic's at 0 K, against the heats of that change in hot HfO2 and ZrO2: 28% too high on 2 values (mark 30%); the change is 98% off. This missed our marks.", "Whether the dopants with which one lab found a high remanent polarisation (Y, La, Sr, Ba, Nd, Sm and Er) favour polar over monoclinic HfO2, at 6.25%, more than those with a low one (Al, Ga, In, Mg, Co and Ni): 42 of 42 pairs go the right way. This met our marks. The order within either group wasn't tested.", "Which way HfO2's phases move with more Y, Sr, Ba, Mg or Ce, against experiment: 5 of 6 go the right way. This met our marks. The wrong one is Mg's.", "Other dopants weren't checked, nor the effects of vacancies or strain.", "VASP's r²SCAN+rVV10 differs by 6% on 23 energies (of 36 meV per formula unit on average).", "In undoped crystals, on 33 energies (of 47 meV per formula unit on average), the differences from the RPA are 6% for r²SCAN+rVV10, 33% for r²SCAN, 13% for PBEsol, 35% for LDA and 50% for HSE06.", "A doped cell's stress-free phases are searched twice, the second time harder. So a lower form may remain.", "Another quasi-random arrangement of the dopants changed 84 energies between phases by 24% on average, and 28 meV per formula unit at most."], "doubts": ["Some of these results are doubtful; see the notes after them."], "energy_over_the_polar_phase_meV_per_formula_unit": {"monoclinic (P2₁/c)": {"r²SCAN+rVV10": -41.5, "r²SCAN": -58.5, "PBEsol": -56.6, "HSE06": -67.2, "methods_agree_on_the_sign": "yes"}, "antipolar orthorhombic (Pbca)": {"r²SCAN+rVV10": -11.1, "r²SCAN": -9.2, "PBEsol": -6.9, "HSE06": -5.3, "methods_agree_on_the_sign": "yes"}, "tetragonal (P4₂/nmc)": {"r²SCAN+rVV10": 12.3, "r²SCAN": 15.5, "PBEsol": 9.7, "LDA": 0.4, "HSE06": 11.1, "methods_agree_on_the_sign": "too close to tell"}, "non-polar orthorhombic (Pbcn)": {"r²SCAN+rVV10": 86.3, "r²SCAN": 45.6, "PBEsol": 78.9, "HSE06": 26.0, "methods_agree_on_the_sign": "yes among these, but there is no value in LDA"}}, "lowest_of_these": {"r²SCAN+rVV10": "monoclinic", "r²SCAN": "monoclinic", "PBEsol": "monoclinic", "LDA": "monoclinic", "HSE06": "monoclinic"}, "r²SCAN+rVV10_over_the_polar_phase_in_two_other_quasi_random_arrangements_searched_once_meV_per_formula_unit": [{"monoclinic": -38.7, "antipolar": -6.8, "tetragonal": 21.5, "Pbcn": 105.4}, {"monoclinic": -56.2, "antipolar": -14.2, "tetragonal": 2.7, "Pbcn": 93.1}], "changes": {"from": "HfO2, stress-free", "the monoclinic (P2₁/c) phase's energy over the polar phase's, in meV per formula unit": {"r²SCAN+rVV10": 2.7, "r²SCAN": 3.2, "HSE06": 2.1, "methods_agree_on_the_sign": "yes"}, "the antipolar orthorhombic (Pbca) phase's energy over the polar phase's, in meV per formula unit": {"r²SCAN+rVV10": 8.7, "r²SCAN": 6.8, "PBEsol": 9.8, "HSE06": 8.1, "methods_agree_on_the_sign": "yes"}, "the tetragonal (P4₂/nmc) phase's energy over the polar phase's, in meV per formula unit": {"r²SCAN+rVV10": -69.0, "r²SCAN": -67.2, "PBEsol": -65.6, "HSE06": -66.1, "methods_agree_on_the_sign": "yes"}, "the non-polar orthorhombic (Pbcn) phase's energy over the polar phase's, in meV per formula unit": {"r²SCAN+rVV10": 20.4, "r²SCAN": 25.2, "PBEsol": 16.3, "HSE06": 30.1, "methods_agree_on_the_sign": "yes among these, but there is no value in LDA"}, "the polar phase's gap, in eV": {"r²SCAN+rVV10": -0.68, "r²SCAN": -0.62, "PBEsol": -0.57, "LDA": -0.58, "HSE06": -0.73, "methods_agree_on_the_sign": "yes"}, "the polar phase's last filled and first empty levels, in eV": {"HSE06": [0.06, -0.68]}}, "phases": {"polar orthorhombic (Pca2₁)": {"search": "PET-MAD relaxed 171 starts, of which 171 kept this phase, and r²SCAN+rVV10 refined 18.", "r²SCAN+rVV10": {"a_b_c_A": [5.204, 5.03, 5.055], "volume_per_cation_site_A3": 33.08, "by_element": {"Sc": {"coordination": 6.1, "bond_A": 2.126, "bader_charge_e": 2.12}, "Hf": {"coordination": 6.6, "bond_A": 2.125, "bader_charge_e": 2.72}, "O": {"coordination": 3.4, "bond_A": 2.124, "bader_charge_e": -1.37}}, "mean_anion_shifts_from_fluorite_A": {"tetragonal_along_a": 0.304, "polar_along_c": 0.244, "antipolar_along_c": 0.245}, "rms_shift_from_the_pure_phase_A": 0.18}, "r²SCAN": {"a_b_c_A": [5.22, 5.041, 5.07]}, "PBEsol": {"a_b_c_A": [5.202, 5.027, 5.052]}, "LDA": {"a_b_c_A": [5.154, 4.986, 5.008]}, "gap_eV": {"r²SCAN+rVV10": 4.3, "r²SCAN": 4.36, "PBEsol": 3.81, "LDA": 3.79, "HSE06": 5.41}, "lowest_sites_found": [{"what": "anion vacancy", "bonded_sites": ["Hf", "Hf", "Sc"], "nearest_dopant_A": 2.1, "nearest_vacancy_A": 3.0}, {"what": "anion vacancy", "bonded_sites": ["Hf", "Hf", "Sc"], "nearest_dopant_A": 2.1, "nearest_vacancy_A": 3.0}]}, "monoclinic (P2₁/c)": {"search": "PET-MAD relaxed 171 starts, of which 171 kept this phase, and r²SCAN+rVV10 refined 18.", "r²SCAN+rVV10": {"a_b_c_A": [5.267, 5.113, 5.16], "angles_deg": [90.0, 90.0, 99.4], "volume_per_cation_site_A3": 34.27, "by_element": {"Sc": {"coordination": 6.1, "bond_A": 2.12, "bader_charge_e": 2.11}, "Hf": {"coordination": 6.6, "bond_A": 2.119, "bader_charge_e": 2.71}, "O": {"coordination": 3.4, "bond_A": 2.12, "bader_charge_e": -1.36}}}, "r²SCAN": {"a_b_c_A": [5.291, 5.132, 5.164], "angles_deg": [90.0, 90.0, 99.5]}, "PBEsol": {"a_b_c_A": [5.269, 5.114, 5.158], "angles_deg": [90.0, 90.0, 99.6]}, "LDA": {"a_b_c_A": [5.217, 5.068, 5.119], "angles_deg": [90.0, 90.0, 99.7]}, "gap_eV": {"r²SCAN+rVV10": 3.93, "r²SCAN": 3.99, "PBEsol": 3.52, "LDA": 3.47, "HSE06": 5.08}, "last_filled_and_first_empty_levels'_shifts_from_the_polar_phase_eV": {"HSE06": [0.06, -0.27]}, "lowest_sites_found": [{"what": "anion vacancy", "bonded_sites": ["Hf", "Hf", "Sc"], "nearest_dopant_A": 2.0, "nearest_vacancy_A": 3.9}, {"what": "anion vacancy", "bonded_sites": ["Hf", "Hf", "Sc"], "nearest_dopant_A": 2.1, "nearest_vacancy_A": 3.9}]}, "antipolar orthorhombic (Pbca)": {"search": "PET-MAD relaxed 171 starts, of which 171 kept this phase, and r²SCAN+rVV10 refined 18.", "r²SCAN+rVV10": {"a_b_c_A": [5.206, 5.001, 5.065], "volume_per_cation_site_A3": 32.96, "by_element": {"Sc": {"coordination": 6.3, "bond_A": 2.139, "bader_charge_e": 2.13}, "Hf": {"coordination": 6.6, "bond_A": 2.121, "bader_charge_e": 2.72}, "O": {"coordination": 3.4, "bond_A": 2.123, "bader_charge_e": -1.37}}}, "r²SCAN": {"a_b_c_A": [5.217, 5.016, 5.079]}, "PBEsol": {"a_b_c_A": [5.204, 5.0, 5.062]}, "LDA": {"a_b_c_A": [5.16, 4.957, 5.018]}, "gap_eV": {"r²SCAN+rVV10": 4.24, "r²SCAN": 4.29, "PBEsol": 3.74, "LDA": 3.71, "HSE06": 5.36}, "last_filled_and_first_empty_levels'_shifts_from_the_polar_phase_eV": {"HSE06": [-0.1, -0.14]}, "lowest_sites_found": [{"what": "anion vacancy", "bonded_sites": ["Hf", "Hf", "Hf", "Sc"], "nearest_dopant_A": 2.2, "nearest_vacancy_A": 2.9}, {"what": "anion vacancy", "bonded_sites": ["Hf", "Hf", "Sc"], "nearest_dopant_A": 2.0, "nearest_vacancy_A": 2.9}]}, "tetragonal (P4₂/nmc)": {"search": "PET-MAD relaxed 171 starts, of which 171 kept this phase, and r²SCAN+rVV10 refined 18.", "r²SCAN+rVV10": {"a_b_c_A": [5.125, 5.058, 5.058], "volume_per_cation_site_A3": 32.78, "by_element": {"Sc": {"coordination": 5.8, "bond_A": 2.123, "bader_charge_e": 2.12}, "Hf": {"coordination": 6.8, "bond_A": 2.139, "bader_charge_e": 2.73}, "O": {"coordination": 3.5, "bond_A": 2.139, "bader_charge_e": -1.37}}, "rms_shift_from_the_pure_phase_A": 0.25, "share_of_Hf_and_Zr_with_eight_bonds_of_those_that_vacancies_allow": 0.67}, "r²SCAN": {"a_b_c_A": [5.151, 5.074, 5.074]}, "PBEsol": {"a_b_c_A": [5.121, 5.058, 5.058]}, "LDA": {"a_b_c_A": [5.063, 5.012, 5.012]}, "gap_eV": {"r²SCAN+rVV10": 4.77, "r²SCAN": 4.79, "PBEsol": 4.27, "LDA": 4.25, "HSE06": 5.99}, "last_filled_and_first_empty_levels'_shifts_from_the_polar_phase_eV": {"HSE06": [-0.03, 0.55]}, "lowest_sites_found": [{"what": "anion vacancy", "bonded_sites": ["Hf", "Hf", "Hf", "Sc"], "nearest_dopant_A": 2.1}, {"what": "anion vacancy", "bonded_sites": ["Hf", "Hf", "Sc", "Sc"], "nearest_dopant_A": 2.1}]}, "non-polar orthorhombic (Pbcn)": {"search": "PET-MAD relaxed 171 starts, of which 169 kept this phase, and r²SCAN+rVV10 refined 18.", "r²SCAN+rVV10": {"a_b_c_A": [5.623, 4.94, 5.192], "volume_per_cation_site_A3": 36.06, "by_element": {"Sc": {"coordination": 5.1, "bond_A": 2.065, "bader_charge_e": 2.11}, "Hf": {"bond_A": 2.077, "bader_charge_e": 2.73}, "O": {"coordination": 2.9, "bond_A": 2.077, "bader_charge_e": -1.37}}}, "r²SCAN": {"a_b_c_A": [5.697, 4.921, 5.226]}, "PBEsol": {"a_b_c_A": [5.647, 4.93, 5.197]}, "gap_eV": {"r²SCAN+rVV10": 4.28, "r²SCAN": 4.3, "PBEsol": 3.97, "HSE06": 5.48}, "last_filled_and_first_empty_levels'_shifts_from_the_polar_phase_eV": {"HSE06": [-0.38, -0.3]}, "lowest_sites_found": [{"what": "anion vacancy", "bonded_sites": ["Hf", "Sc", "Sc"], "nearest_dopant_A": 2.0, "nearest_vacancy_A": 9.1}, {"what": "anion vacancy", "bonded_sites": ["Hf", "Hf", "Sc"], "nearest_dopant_A": 2.0, "nearest_vacancy_A": 9.1}]}}, "r²SCAN+rVV10_structure_of_the_polar_phase": {"cell_A": [[10.409, 0.0, 0.0], [0.0, 10.059, 0.0], [0.0, 0.0, 10.11]], "fractional_positions": {"Sc": "0.9987 0.0130 0.0121; 0.2298 0.5046 0.2499; 0.5166 0.5122 0.5024; 0.4937 0.7321 0.7471", "Hf": "0.0185 0.0083 0.5000; 0.9846 0.2435 0.2506; 0.9828 0.2366 0.7521; 0.0172 0.5069 0.9990; 0.0145 0.5063 0.4992; 0.9852 0.7418 0.2451; 0.9841 0.7417 0.7469; 0.2357 0.0093 0.2460; 0.2397 0.0186 0.7545; 0.2662 0.2472 0.0083; 0.2649 0.2441 0.4996; 0.2346 0.5109 0.7446; 0.2699 0.7224 0.9972; 0.2599 0.7274 0.4805; 0.5173 0.0217 0.0125; 0.5150 0.0072 0.4977; 0.4821 0.2517 0.2594; 0.4842 0.2451 0.7520; 0.5212 0.5075 0.9972; 0.4875 0.7391 0.2488; 0.7353 0.0095 0.2537; 0.7266 0.0069 0.7499; 0.7668 0.2435 0.0005; 0.7649 0.2424 0.5004; 0.7332 0.5094 0.2518; 0.7342 0.5088 0.7465; 0.7700 0.7409 0.9962; 0.7652 0.7392 0.4983", "O": "0.1325 0.1449 0.1272; 0.1172 0.1417 0.3750; 0.1295 0.1484 0.6256; 0.1195 0.1196 0.8775; 0.0642 0.4081 0.1751; 0.1807 0.4101 0.4345; 0.0648 0.4105 0.6838; 0.1849 0.4099 0.9262; 0.1325 0.6445 0.1198; 0.1132 0.6422 0.3703; 0.1316 0.6444 0.6194; 0.1208 0.6462 0.8706; 0.0782 0.9031 0.1695; 0.1836 0.9055 0.4225; 0.0917 0.9007 0.6785; 0.3847 0.1135 0.1339; 0.3655 0.1059 0.3788; 0.3781 0.0982 0.6299; 0.3674 0.1075 0.8863; 0.3175 0.3424 0.1806; 0.4320 0.3400 0.4355; 0.3165 0.3391 0.6819; 0.4369 0.3380 0.9335; 0.3889 0.6125 0.1173; 0.3656 0.6079 0.3637; 0.3739 0.6279 0.6222; 0.3761 0.5978 0.8736; 0.3317 0.8575 0.1381; 0.4250 0.8430 0.4238; 0.3218 0.8523 0.8433; 0.6315 0.1452 0.1249; 0.6179 0.1446 0.3755; 0.6300 0.1448 0.6265; 0.6148 0.1452 0.8779; 0.5668 0.4135 0.1795; 0.6830 0.4094 0.4291; 0.5652 0.4125 0.6874; 0.6888 0.4116 0.9300; 0.6365 0.6477 0.1235; 0.6191 0.6498 0.3724; 0.6363 0.6428 0.6230; 0.6216 0.6450 0.8747; 0.5696 0.9119 0.1827; 0.6824 0.9102 0.4315; 0.5563 0.9082 0.6760; 0.6613 0.9012 0.9274; 0.8784 0.1097 0.1308; 0.8680 0.1043 0.3789; 0.8831 0.0994 0.6281; 0.8578 0.1051 0.8758; 0.8155 0.3412 0.1811; 0.9328 0.3380 0.4306; 0.8178 0.3368 0.6807; 0.9387 0.3330 0.9327; 0.8833 0.6068 0.1227; 0.8678 0.6055 0.3737; 0.8828 0.6054 0.6236; 0.8711 0.6034 0.8729; 0.8214 0.8460 0.1729; 0.9338 0.8412 0.4271; 0.8185 0.8417 0.6802; 0.9388 0.8414 0.9244"}}, "notes_on_the_results": {"doubts": ["The cell that is listed as tetragonal is so only on average. It has distorted with the cell's own period, and only 67% of the Hf and Zr that could have eight bonds keep them. An undistorted tetragonal phase would lie higher.", "In LDA, the Pbcn phase relaxed to a structure nearer to the polar phase. It ended 0.11 Å rms from the pure polar phase, with 0 atoms over 0.7 Å from its sites, and 9% of the way to another variant of it."]}, "run_times": ["one phase's search with PET-MAD, and its r²SCAN+rVV10 relaxations in our DFT code, 15 runs (94 atoms): 1,036 to 2,056 s each on 4 vCPUs (AMD EPYC).", "one phase's search with PET-MAD, and its r²SCAN+rVV10 relaxations in our DFT code, 5 runs (94 atoms): 1,780 to 3,344 s each on 8 vCPUs (AMD EPYC).", "tighter r²SCAN+rVV10 relaxations of the phases in our DFT code, 15 runs (94 atoms): 52 to 302 s each on 8 vCPUs (AMD EPYC, Intel Xeon).", "r²SCAN+rVV10 single points in our DFT code, with a search for lower electronic states and Bader charges (94 atoms): 854 s on 16 vCPUs (AMD EPYC).", "the phases, bands and saddle relaxed again in r²SCAN, in our DFT code, with steps from PET-MAD (94 atoms): 2,252 s on 8 vCPUs (AMD EPYC).", "tighter r²SCAN relaxations of the phases in our DFT code (94 atoms): 355 s on 8 vCPUs (AMD EPYC).", "r²SCAN single points in our DFT code, with a search for lower electronic states (94 atoms): 413 s on 16 vCPUs (AMD EPYC).", "the phases, bands and saddle relaxed again in PBEsol, in our DFT code, with steps from PET-MAD (94 atoms): 1,672 s on 8 vCPUs (AMD EPYC).", "tighter PBEsol relaxations of the phases in our DFT code (94 atoms): 443 s on 8 vCPUs (Intel Xeon).", "PBEsol single points in our DFT code, with a search for lower electronic states (94 atoms): 147 s on 16 vCPUs (AMD EPYC).", "the phases, bands and saddle relaxed again in LDA, in our DFT code, with steps from PET-MAD (94 atoms): 2,222 s on 8 vCPUs (AMD EPYC).", "tighter LDA relaxations of the phases in our DFT code (94 atoms): 184 s on 8 vCPUs (Intel Xeon).", "LDA single points in our DFT code, with a search for lower electronic states (94 atoms): 96 s on 16 vCPUs (AMD EPYC).", "HSE06 single points in our DFT code, with a search for lower electronic states (94 atoms): 77 s on one H200.", "r²SCAN+rVV10 single points in our DFT code, with a search for lower electronic states, 2 runs (94 atoms): 215 to 272 s each on 8 vCPUs (AMD EPYC)."]}